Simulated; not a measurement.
{"formula": "La2AgAlSe5", "space_group": "Cmc2_1", "property": "band gap", "method": {"name": "HSE06, without phonons or spin–orbit coupling, but for the values that name the coupling", "program": "dft", "known_error": "In our tests on 80 compounds of Cu or Ag, HSE06 missed the measured gap by 0.35 eV on average, and was usually too narrow."}, "notes": ["HSE06's band edges were sought on its k-mesh, at points where the ground state's bands lie at or near their edges, and where its own levels pointed to a narrower gap. So a place that symmetry doesn't fix is usually taken from those bands, and is only rough.", "Coordinates of k are in the reciprocal axes of the conventional cell."], "structure": {"cell": {"a": 4.101, "b": 18.162, "c": 11.917}, "sites": [["Ag", "4a", 0, 0.2234, 0], ["La", "4a", 0, 0.1217, 0.3401], ["La", "4a", 0, 0.1273, 0.7216], ["Al", "4a", 0, 0.43, 0.5721], ["Se", "4a", 0, 0.0417, 0.9683], ["Se", "4a", 0, 0.2925, 0.3493], ["Se", "4a", 0, 0.3146, 0.6664], ["Se", "4a", 0, 0.3669, 0.0266], ["Se", "4a", 0, 0.4967, 0.746]], "relaxed_in": "r²SCAN+rVV10", "starting_structure": "a calculated one from the Alexandria database"}, "values": {"band_gap_eV": 1.86, "gap_type": "indirect", "valence_top_at": "near k = (0.2, 1, 0)", "conduction_bottom_at": "near k = (0, 0.33, 0)", "least_direct_gap_eV": 1.95, "least_direct_gap_at": "near k = (0, 1, 0.33)", "band_gap_with_spin_orbit_eV": 1.83}, "ground_state": {"method": "r²SCAN+rVV10", "program": "dft", "energy_above_hull_meV_per_atom": 32, "band_gap_eV": 1.44, "magnetic_order": "none"}, "notes_on_the_results": {"notes": ["The gap with spin–orbit coupling is HSE06's, less the 0.03 eV that the coupling takes from the gap in r²SCAN on this structure."]}, "run_times": {"this_property": ["HSE06 single point with band energies (18 atoms, 60 k-points, bands at 5 k-points): 68 s on 32 vCPUs (AMD EPYC).", "r²SCAN single point, 2 runs (18 atoms): 19 s (24 k-points) and 39 s (80 k-points) on 4 vCPUs (AMD EPYC).", "r²SCAN single point with band energies, 2 runs (18 atoms, 24 k-points): 18 s (bands at 48 k-points) and 18 s (bands at 32 k-points) on 16 vCPUs (AMD EPYC).", "r²SCAN single point with band energies (18 atoms, 24 k-points, bands at 8 k-points): 29 s on 4 vCPUs (AMD EPYC).", "r²SCAN+SOC single point with band energies (18 atoms, 24 k-points, with a search for the band edges over many further k-points): 2.4 min on 16 vCPUs (AMD EPYC).", "Together these used 90 vCPU-minutes.", "Of these, the runs added for a study of the band edges with spin–orbit coupling (methods run: r²SCAN, r²SCAN+SOC) used 54 vCPU-minutes.", "A calculation may also rest on runs that weren't added for it."]}}